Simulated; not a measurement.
{"formula": "CaPtO3", "space_group": "P6_322", "property": "effective masses", "method": {"name": "r²SCAN without spin–orbit coupling or phonons, as the bare bands' conductivity masses, averaged over each edge's carriers at 300 K", "program": "The DFT code and BoltzTraP2 26.3.1"}, "notes": ["A carrier's mass is the harmonic mean over directions.", "The distance to the next band is the least at one k-point, among the states within 0.1 eV of the edge.", "Spin–orbit coupling on its heavy atoms can change the masses markedly.", "Coordinates of k are in the reciprocal axes of the conventional cell.", "The remaining notes are on the crystal's structure and ground state.", "In our tests on compounds of Rh, Ir, Pd, Pt or Au with oxygen or a halogen, the gap in r²SCAN was typically 30 to 50% narrower than HSE06's, which may itself be too wide.", "With spin–orbit coupling a gap in r²SCAN is usually too narrow, so it needn't be nearer the real one than the gap without."], "caution": "Some of these results are doubtful; see the notes after them.", "values": {"electron_mass_mₑ": 2.5, "electron_masses_by_direction_mₑ": {"in the ab plane": 6.5, "along c": 1.1}, "electron_density_of_states_mass_mₑ": 13, "effective_density_of_conduction_states_at_300_K_per_cm3": 1.2e+21, "conduction_bottom_at": "near k = (0.5, 0, 0.46)", "distance_to_the_next_conduction_band_eV": 0.0, "hole_mass_mₑ": 3.2, "hole_masses_by_direction_mₑ": {"in the ab plane": 13, "along c": 1.3}, "hole_density_of_states_mass_mₑ": 9.7, "effective_density_of_valence_states_at_300_K_per_cm3": 7.6e+20, "valence_top_at": "M", "distance_to_the_next_valence_band_eV": 0.0}, "structure": {"cell": {"a": 5.369, "c": 5.508}, "sites": [["Ca", "2c", "1/3", "2/3", 0.25], ["Pt", "2b", 0, 0, 0.25], ["O", "6g", 0.722, 0, 0]], "relaxed_in": "r²SCAN", "starting_structure": "a calculated one from the Alexandria database"}, "ground_state": {"method": "r²SCAN", "program": "dft", "energy_above_hull_meV_per_atom": 82, "magnetic_order": "none"}, "notes_on_the_results": {"notes": ["The remaining notes are on the crystal's structure and ground state.", "The crystal lies 82 meV per atom above another structure of this formula, a measured one (COD 9010961) in space group Cmcm."], "on_the_method": {"known_error": "We have no test on bands as narrow as its holes', whose masses depend strongly on the functional, and whose real carriers often hop as small polarons."}}, "run_times": {"this_property": ["r²SCAN single point with band energies, 2 runs (10 atoms, 100 k-points): 7 s (bands at 1 k-point) and 12 s (bands at 50 k-points) on 4 vCPUs (AMD EPYC).", "r²SCAN single point with band energies, 5 runs (10 atoms, 100 k-points): from 8 s (bands at 250 k-points) to 32 s (bands at 320 k-points) on 16 vCPUs, summing to 69 s.", "BoltzTraP2, band interpolation and Boltzmann transport (10 atoms, 6 bands, 765 irreducible k-points): 48 s on 4 vCPUs (Intel Xeon).", "Together these used 23 vCPU-minutes."]}}